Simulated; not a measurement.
{"formula": "Sc4NiAu2Zn", "space_group": "R-3m", "property": "Mössbauer parameters", "of": {"nucleus": "197Au"}, "method": {"name": "r²SCAN", "program": "dft", "known_error": "Those of linear gold(I) were 11 to 38% too small, and those of square-planar gold(III) up to 1.9 mm/s off, most of all where the measured one is near zero."}, "notes": ["Spin–orbit coupling is left out, which can move the gradients at and beside Au. In our tests it moved some heavy elements' by next to nothing, and Bi's in Bi₂Se₃ by over half.", "The line was fitted to shifts from −1.47 to +2.45 mm/s, so one outside that range may be further off."], "values": {"sites": {"Au": {"isomer_shift_mm_per_s": null, "quadrupole_splitting_mm_per_s": 0.17, "Vzz_1e21_V_per_m2": 1.56, "asymmetry": 0, "Vzz_axis": "along c (towards a neighbouring Sc)"}}}, "structure": {"cell": {"a": 4.702, "c": 22.903}, "sites": [["Sc", "6c", 0, 0, 0.1198], ["Sc", "6c", 0, 0, 0.3709], ["Ni", "3a", 0, 0, 0], ["Au", "6c", 0, 0, 0.2449], ["Zn", "3b", 0, 0, 0.5]], "relaxed_in": "r²SCAN", "starting_structure": "a calculated one from the Alexandria database"}, "ground_state": {"method": "r²SCAN", "program": "dft", "energy_above_hull_meV_per_atom": 32, "magnetic_order": "none"}, "notes_on_the_results": {"notes": ["The parameters are for atoms at rest. Velocities are for the γ ray of 77.3 keV. The splitting has the sign of eQVzz, for the ground level's tabulated quadrupole moment Q of +547 mb (Stone, IAEA, INDC(NDS)-0833, 2021).", "At Au the isomer shift comes out as +5.98 mm/s.", "By Löwdin's projections in the DFT code, Au's d orbitals hold 9.56 electrons, and dxy + dx²−y² − (dxz + dyz)/2 − dz² is 0.00, with z along the axis of Vzz. These counts move charge from anions to cations, so they compare only between sites with like neighbours, and to about 0.03 electron. A positive imbalance makes Vzz more positive, but uneven p orbitals, which aren't counted, often outweigh it.", "The isomer shift is against a source in Pt, from the density at the nucleus by a straight line that is fitted to the measured shifts of 12 sites. It misses those by nearly a fifth of their range, so the shift isn't given as a value."]}, "run_times": {"this_property": ["r²SCAN single point with electric field gradients (8 atoms, 2,916 k-points): 2.0 min on 4 vCPUs (Intel Xeon).", "r²SCAN single point with electric field gradients on a coarser k-mesh as a check (8 atoms, 1,372 k-points): 42 s on 4 vCPUs (Intel Xeon).", "r²SCAN single point (8 atoms, 784 k-points): 32 s on 4 vCPUs (AMD EPYC).", "Together these used 13 vCPU-minutes."]}}